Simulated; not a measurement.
{"material": "amorphous SiO₂/largely crystalline HfO₂ with an oxide layer of 75% Ca and 25% P", "family": "dipole layers between amorphous silica and largely crystalline hafnia", "design": {"dopant": "P", "codopant": "Ca", "share": 75}, "added_cations_1e14_per_cm2": {"Ca": 5.44, "P": 1.81}, "method": "Learned potentials made this structure. NEP89 quenched the two films, and PET-MAD relaxed them, and then, with every mass set to 25 u, melted the middle of the stack at 5000 K, held it at 3200 K for 4.5 ps, cooled it to 1400 K in 9 ps and then to 100 K, and relaxed it. r²SCAN at 500 eV (PAW, Γ point, dipole correction) then relaxed it for up to 12 steps, towards 0.12 eV/Å. Atoms tagged 0 stayed where the potentials put them, and those tagged 2 moved as one body. The undoped stacks' and crystalline oxides' values were calculated beforehand in the DFT code, with the same PAW files. A threshold shift is the vacuum step of a blank, which is the same stack with a layer of HfO₂, less this stack's. In trials with P alone, no chain of bonds joined the silica to the hafnia in 3 of 16 cells. The shift of such a cell is that of two separate faces with the oxide between them, and not of a bonded gate stack.", "check_against_measurements": "This method missed its check: for six elements, differences between mean shifts were 0.32 V off, where 0.25 was allowed and predicting no change gives 0.44. That supports a large change's direction, and not its size. The other quantities are unchecked. No measured shift was compared for Ca. No measured shift was compared for P.", "limits": "There is no silicon channel, gate metal or fixed charge, and the layer was put at the interface by hand. The potentials have no explicit long-range electrostatics. PET-MAD's energies favour large dipoles more than r²SCAN's do, so it probably exaggerates differences between layers. The slab's free faces can set its gap. The melt's height is fixed by an assumed volume for each oxide, which the added thickness mostly repeats.", "note": "This is one small glass. Its step scatters from glass to glass by 0.6 to 1.2 V, depending on the layer, so only the mean of many is a prediction. A state's shares are as the DFT code divides it among the atoms, and another division would give other shares.", "zero_of_the_shifts": "The blank only adds HfO₂ to HfO₂, which should shift nothing, yet its vacuum step lies 0.26 ± 0.05 V from that of the stack with no layer, for an unknown cause. So the zero of these shifts is unsure by about that much, and those from the blank were mostly more negative than the measured ones.", "threshold_shift_of_all_cells_V": {"mean": -0.69, "standard_error": 0.088, "cells": 128, "mean_from_the_stack_with_no_layer": -0.425}, "r2SCAN": {"vacuum_step_hafnia_less_silica_eV": 0.607, "slab_gap_eV": 3.479, "highest_filled_state_shares": {"Si": 0.0, "O": 0.95, "Hf": 0.05, "P": 0.0, "Ca": 0.0}, "lowest_empty_state_shares": {"Si": 0.28, "O": 0.69, "Hf": 0.01, "P": 0.0, "Ca": 0.03}, "threshold_shift_V": -2.582, "largest_force_left_eV_per_angstrom": 0.888, "dopants": {"Ca": {"effective_coordination_number": 5.02, "oxygen_bond_angstrom": 2.347, "share_of_its_oxygens_on_Si": 0.37, "share_of_its_oxygens_on_Hf": 0.67}, "P": {"effective_coordination_number": 3.98, "oxygen_bond_angstrom": 1.536, "share_of_its_oxygens_on_Si": 0.0, "share_of_its_oxygens_on_Hf": 0.62}}, "Si_O_Si_bridges": 45, "oxygens_on_one_Si": 6, "O_O_bonds": 0}, "structure_from_the_learned_potentials": {"cell_angstrom": [10.5, 10.5, 29.0], "elements": "Si Si O O O Si O Si Si O O Si O O Si O O O O O O Si O O Si Si Si Si O O O Si O O O O Si O Si O O O O O Si O O O Si O O Si O Si O O Si O O O Si O Si O O O O O Si O Si O O O O Hf O Hf O Hf O O Hf O Hf Hf O O Hf O O O Hf O Hf O Hf O O O Hf O Hf O Hf Hf O Hf O O O O O O O O O O O O Hf O O O O Hf Hf O O Hf O O O Hf Hf Hf O Hf O O Hf O O O O O O O O P Ca O O O Ca O O Ca Ca P Ca Ca O", "tags": "0110110001000111101101101011110110011101111111001001001110100000110001002121111122221222211212122111112211122121112121212212121212222122211122111111111111111111111", "positions_angstrom": [[5.265, 9.789, 6.144], [7.536, 5.781, 9.173], [3.772, 8.703, 14.207], [4.364, 3.748, 6.549], [8.531, 5.194, 10.3], [1.282, 4.35, 12.481], [2.082, 4.79, 7.2], [4.171, 7.804, 8.158], [0.012, 1.104, 6.871], [4.289, 10.152, 11.596], [4.382, 6.175, 7.877], [0.307, 8.926, 5.88], [2.952, 1.602, 7.354], [8.447, 1.46, 12.582], [8.971, 9.246, 10.9], [7.577, 3.776, 13.124], [7.017, 6.229, 12.616], [5.263, 8.869, 7.522], [9.59, 2.746, 10.501], [8.608, 0.236, 10.379], [6.665, 4.502, 8.67], [3.877, 8.594, 11.239], [1.8, 2.938, 9.086], [0.81, 10.486, 5.983], [8.06, 2.432, 13.884], [8.231, 9.89, 6.117], [1.226, 9.284, 12.586], [6.638, 7.338, 11.552], [2.863, 4.71, 12.01], [1.128, 2.816, 12.664], [0.596, 0.721, 8.369], [6.613, 4.983, 13.609], [0.836, 9.117, 14.102], [3.448, 6.298, 5.508], [4.139, 8.991, 5.218], [7.602, 8.678, 11.669], [3.144, 0.857, 11.532], [7.03, 2.367, 10.451], [2.056, 1.378, 8.687], [2.394, 8.278, 11.895], [9.281, 8.231, 9.699], [9.284, 2.714, 14.862], [6.606, 6.845, 10.007], [5.067, 4.498, 13.166], [9.883, 4.319, 10.21], [3.885, 2.182, 12.09], [1.498, 8.148, 5.089], [10.365, 4.466, 8.676], [8.436, 1.74, 10.971], [6.758, 9.815, 5.458], [2.825, 8.132, 7.299], [6.04, 3.305, 9.569], [8.307, 6.558, 7.969], [2.994, 7.885, 5.692], [3.896, 8.185, 9.698], [2.759, 0.734, 9.973], [4.206, 3.805, 11.97], [8.932, 0.849, 6.508], [10.342, 9.264, 11.745], [9.318, 9.075, 5.19], [3.603, 5.219, 6.769], [0.397, 2.699, 6.761], [4.455, 2.186, 7.156], [5.073, 0.924, 6.319], [4.986, 4.002, 10.58], [0.397, 4.967, 11.264], [5.297, 2.321, 8.555], [10.45, 8.149, 7.298], [1.056, 3.74, 7.87], [5.078, 7.754, 11.955], [9.045, 8.014, 8.128], [8.076, 9.159, 7.55], [2.162, 5.636, 23.852], [6.872, 7.531, 16.705], [9.157, 5.636, 23.848], [0.463, 8.067, 19.754], [7.179, 7.769, 19.365], [3.654, 5.696, 19.746], [10.392, 4.506, 17.434], [6.269, 1.187, 16.521], [9.15, 2.826, 23.908], [2.156, 0.385, 23.858], [0.408, 1.677, 23.486], [0.412, 0.424, 21.902], [0.329, 4.861, 19.429], [9.164, 9.515, 22.388], [9.162, 0.387, 23.859], [0.407, 3.15, 22.099], [3.909, 6.926, 23.484], [5.548, 2.239, 19.847], [5.385, 9.604, 20.25], [5.659, 8.076, 23.911], [7.625, 5.965, 19.844], [5.655, 0.385, 23.844], [0.513, 9.033, 16.195], [7.417, 0.418, 21.901], [2.16, 4.263, 22.38], [4.123, 4.561, 18.207], [1.731, 6.518, 19.316], [2.111, 4.257, 20.255], [5.888, 3.615, 18.508], [2.482, 1.257, 19.162], [9.154, 4.261, 22.382], [7.395, 5.672, 21.902], [1.359, 5.074, 15.811], [4.304, 0.777, 19.856], [9.643, 9.582, 20.252], [5.652, 4.265, 22.384], [2.162, 2.828, 23.908], [1.975, 9.423, 20.344], [2.159, 8.078, 23.91], [1.922, 0.288, 12.439], [2.482, 10.009, 16.025], [5.716, 4.901, 20.224], [7.414, 8.396, 22.099], [6.852, 1.596, 14.565], [5.654, 5.634, 23.862], [9.614, 6.615, 19.192], [3.897, 0.416, 21.896], [3.186, 5.578, 15.577], [5.66, 9.507, 22.381], [5.652, 2.826, 23.908], [4.504, 7.201, 18.781], [3.91, 8.392, 22.091], [0.661, 6.956, 16.203], [3.904, 1.676, 23.478], [9.79, 2.362, 16.963], [3.906, 3.14, 22.083], [7.217, 5.086, 18.079], [7.408, 6.925, 23.486], [0.412, 8.396, 22.089], [0.414, 5.673, 21.897], [7.402, 3.146, 22.089], [0.638, 0.482, 19.736], [0.412, 6.929, 23.48], [2.161, 9.514, 22.382], [3.913, 5.669, 21.9], [5.716, 8.732, 18.476], [4.476, 8.531, 16.576], [5.083, 2.691, 16.857], [7.405, 1.679, 23.48], [9.164, 8.076, 23.911], [1.336, 2.966, 15.964], [9.09, 4.404, 20.29], [10.328, 0.549, 16.235], [7.072, 9.045, 14.641], [7.748, 2.28, 17.345], [4.706, 0.237, 15.254], [9.038, 8.414, 16.027], [3.853, 9.446, 15.537], [5.051, 6.108, 16.641], [6.709, 5.363, 15.124], [1.105, 5.296, 13.8], [0.624, 9.327, 18.188], [2.986, 1.77, 17.01], [4.964, 0.253, 17.977], [10.386, 2.083, 18.83], [3.246, 6.544, 13.621], [8.731, 6.101, 16.697], [7.539, 8.733, 16.035], [0.715, 1.466, 14.287], [5.987, 10.33, 13.336], [7.228, 9.873, 17.044]]}, "structure_after_r2SCAN": {"cell_angstrom": [10.5, 10.5, 29.0], "elements": "Si Si O O O Si O Si Si O O Si O O Si O O O O O O Si O O Si Si Si Si O O O Si O O O O Si O Si O O O O O Si O O O Si O O Si O Si O O Si O O O Si O Si O O O O O Si O Si O O O O Hf O Hf O Hf O O Hf O Hf Hf O O Hf O O O Hf O Hf O Hf O O O Hf O Hf O Hf Hf O Hf O O O O O O O O O O O O Hf O O O O Hf Hf O O Hf O O O Hf Hf Hf O Hf O O Hf O O O O O O O O P Ca O O O Ca O O Ca Ca P Ca Ca O", "tags": "0110110001000111101101101011110110011101111111001001001110100000110001002121111122221222211212122111112211122121112121212212121212222122211122111111111111111111111", "positions_angstrom": [[5.265, 9.789, 6.144], [7.555, 5.767, 9.171], [4.074, 8.579, 14.372], [4.364, 3.748, 6.549], [8.572, 5.202, 10.291], [1.348, 4.35, 12.616], [2.082, 4.79, 7.2], [4.171, 7.804, 8.158], [0.012, 1.104, 6.871], [4.312, 10.056, 11.604], [4.382, 6.175, 7.877], [0.307, 8.926, 5.88], [2.952, 1.602, 7.354], [8.46, 1.582, 12.649], [9.006, 9.206, 10.969], [7.682, 3.831, 13.611], [7.036, 6.019, 12.452], [5.263, 8.869, 7.522], [9.593, 2.74, 10.492], [8.631, 0.225, 10.52], [6.665, 4.502, 8.67], [3.894, 8.489, 11.286], [1.799, 2.932, 9.08], [0.81, 10.486, 5.983], [8.188, 2.357, 14.098], [8.231, 9.89, 6.117], [1.27, 9.237, 12.654], [6.664, 7.256, 11.532], [2.892, 4.655, 12.041], [1.149, 2.813, 12.797], [0.596, 0.721, 8.369], [6.534, 4.942, 13.569], [1.036, 9.173, 14.206], [3.448, 6.298, 5.508], [4.139, 8.991, 5.218], [7.642, 8.575, 11.7], [3.168, 0.742, 11.467], [7.03, 2.392, 10.484], [2.056, 1.378, 8.687], [2.429, 8.236, 11.962], [9.31, 8.28, 9.689], [9.461, 2.5, 15.045], [6.631, 6.851, 9.964], [5.156, 4.166, 13.063], [9.924, 4.318, 10.25], [3.873, 2.088, 11.974], [1.498, 8.148, 5.089], [10.365, 4.466, 8.676], [8.44, 1.759, 11.041], [6.758, 9.815, 5.458], [2.825, 8.132, 7.299], [6.044, 3.304, 9.57], [8.307, 6.558, 7.969], [2.994, 7.885, 5.692], [3.913, 8.13, 9.714], [2.793, 0.658, 9.901], [4.175, 3.698, 11.877], [8.932, 0.849, 6.508], [10.347, 9.142, 11.863], [9.318, 9.075, 5.19], [3.603, 5.219, 6.769], [0.397, 2.699, 6.761], [4.455, 2.186, 7.156], [5.073, 0.924, 6.319], [4.914, 3.991, 10.482], [0.41, 4.925, 11.367], [5.297, 2.321, 8.555], [10.45, 8.149, 7.298], [1.056, 3.74, 7.87], [5.118, 7.659, 11.97], [9.045, 8.014, 8.128], [8.076, 9.159, 7.55], [2.719, 5.461, 24.095], [7.286, 7.22, 16.658], [9.714, 5.46, 24.092], [1.042, 7.958, 19.976], [7.776, 7.502, 19.317], [4.185, 5.506, 20.012], [10.866, 4.452, 17.753], [6.578, 0.993, 16.736], [9.707, 2.651, 24.151], [2.713, 0.21, 24.101], [0.965, 1.502, 23.729], [0.969, 0.248, 22.146], [0.87, 4.766, 19.732], [9.721, 9.34, 22.632], [9.719, 0.212, 24.103], [0.964, 2.975, 22.343], [4.466, 6.75, 23.728], [5.97, 2.036, 20.04], [5.946, 9.399, 20.453], [6.216, 7.9, 24.155], [8.117, 5.732, 20.093], [6.212, 0.21, 24.088], [0.839, 8.979, 16.377], [7.974, 0.243, 22.145], [2.717, 4.088, 22.624], [4.629, 4.409, 18.449], [2.291, 6.391, 19.595], [2.652, 4.093, 20.487], [6.377, 3.405, 18.71], [2.954, 1.12, 19.38], [9.712, 4.086, 22.626], [7.952, 5.497, 22.146], [1.522, 4.98, 15.995], [4.76, 0.555, 20.081], [10.184, 9.422, 20.5], [6.209, 4.09, 22.628], [2.719, 2.652, 24.152], [2.544, 9.301, 20.554], [2.716, 7.902, 24.154], [1.914, 0.236, 12.36], [2.789, 9.85, 16.203], [6.264, 4.691, 20.455], [7.971, 8.221, 22.343], [7.034, 1.407, 14.732], [6.212, 5.458, 24.106], [10.153, 6.491, 19.569], [4.454, 0.241, 22.14], [3.346, 5.357, 15.899], [6.217, 9.332, 22.624], [6.209, 2.65, 24.152], [5.025, 7.015, 19.024], [4.467, 8.217, 22.335], [0.933, 6.906, 16.444], [4.461, 1.501, 23.722], [10.126, 2.233, 17.164], [4.463, 2.965, 22.327], [7.783, 4.839, 18.315], [7.966, 6.75, 23.73], [0.969, 8.221, 22.333], [0.971, 5.498, 22.141], [7.959, 2.97, 22.333], [1.125, 0.353, 19.992], [0.969, 6.754, 23.724], [2.718, 9.338, 22.626], [4.47, 5.494, 22.144], [6.212, 8.541, 18.687], [4.756, 8.327, 16.766], [5.436, 2.522, 17.078], [7.962, 1.504, 23.724], [9.721, 7.9, 24.155], [1.522, 2.838, 16.128], [9.615, 4.243, 20.52], [10.651, 0.438, 16.42], [7.373, 8.823, 14.645], [8.063, 2.057, 17.575], [5.017, 0.052, 15.488], [9.375, 8.368, 16.083], [4.152, 9.27, 15.738], [5.274, 5.994, 16.879], [6.043, 5.664, 14.841], [1.317, 5.269, 13.953], [1.07, 9.211, 18.378], [3.274, 1.792, 17.27], [5.394, 0.035, 18.204], [10.815, 1.855, 18.969], [3.718, 6.297, 13.99], [9.277, 6.352, 17.353], [7.847, 8.495, 16.032], [0.928, 1.381, 14.417], [6.077, 10.127, 13.537], [7.458, 9.593, 17.072]]}, "run_times": ["melt and quench of 2 cells with the learned potential PET-MAD, 64 runs (163 atoms): 2,156 to 5,299 s each on 4 vCPUs (AMD EPYC, Intel Xeon).", "r²SCAN relaxation, 128 runs (163 atoms): 114 to 1,486 s each on 16 vCPUs (AMD EPYC, Intel Xeon).", "HSE06 single point, 4 runs (163 atoms): 415 to 686 s each on 16 vCPUs (AMD EPYC, Intel Xeon)."]}